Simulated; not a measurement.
{"formula": "Cs2NaAmBr6", "space_group": "Fm-3m", "property": "Bader charges", "method": {"name": "r²SCAN+rVV10, with Bader's analysis of the density", "program": "our DFT code", "known_error": "In our tests on over 100 crystals, our DFT code's and VASP's mean charges of an element differed by 0.01 e in the median, and by about 0.3 e at most, in perchlorates, where our DFT code's match a calculation with all the electrons."}, "notes": ["A Bader charge is not an oxidation state: in a salt it's usually smaller, and in an alloy it also counts how the atoms share the space.", "Our own script averages the atoms' charges, and gives any maximum of the density on a bond between two like atoms of a non-metal or metalloid to those atoms.", "The values leave out spin–orbit coupling.", "The remaining notes are on the crystal's structure and ground state.", "Nearly all the compounds of Am from which the hull is built are copies of like elements' compounds, so a missing competing phase is likelier than usual.", "A partly filled 5f shell has several states in r²SCAN, and a calculation can end in one that is up to 0.1 eV per atom above the lowest, with another gap and another ranking of the magnetic orders. In our tests against measurement, r²SCAN bound trivalent americium too weakly, by about 0.8 eV for each Am atom, and tetravalent by 0.4. So it can make americium divalent where it really isn't.", "The ground state's moments on americium are the spins alone, without the orbital moments that spin–orbit coupling brings. In trivalent americium, the usual kind, the orbital moment cancels the spin, so americium may really have no moment.", "r²SCAN puts the filled 5f levels of americium too high and the empty ones too low, so the real gap may be much wider than r²SCAN's, as it was by 1.5 to 2 eV in our tests of three dioxides.", "With spin–orbit coupling a gap in r²SCAN+rVV10 is usually too narrow, so it needn't be nearer the real one than the gap without.", "r²SCAN+rVV10 can choose the wrong magnetic order, or give one to a crystal that really has none."], "caution": "The crystal's structure or ground state is in some doubt; see the notes after the results.", "structure": {"cell": {"a": 11.331}, "sites": [["Cs", "8c", 0.25, 0.25, 0.25], ["Na", "4a", 0, 0, 0], ["Am", "4b", 0.5, 0.5, 0.5], ["Br", "24e", 0.2501, 0, 0]], "relaxed_in": "r²SCAN+rVV10", "starting_structure": "a guess, made by putting other elements into another crystal's structure, with its cell estimated from like compounds, by learned potentials and a fit to DFT's volumes"}, "values": {"mean_charges_e": {"Cs": 0.88, "Na": 0.87, "Am": 1.87, "Br": -0.75}, "mean_basin_volumes_Å3": {"Cs": 41.8, "Na": 8.8, "Am": 20.1, "Br": 41.7}}, "ground_state": {"method": "r²SCAN+rVV10", "program": "our DFT code", "energy_above_hull_meV_per_atom": 3, "magnetic_order": "ferromagnetic", "kind_of_order_is_decided_in_this_method": false}, "notes_on_the_results": {"notes": ["The remaining notes are on the crystal's structure and ground state.", "The magnetic order is undecided, since the lowest states are too close to rank with confidence.", "A distortion to a lower symmetry strains the crystal by up to 1.1% and shifts atoms by up to 0.02 Å, which is averaged out in the structure that is given."]}, "run_times": {"this_property": ["Our DFT code, r²SCAN+rVV10 single point with Bader charges (10 atoms, 5×5×5 k-mesh, spin-polarised): 17 s on 16 vCPUs (AMD EPYC)."]}}